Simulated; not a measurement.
{"formula": "CaB6", "space_group": "Pm-3m", "property": "the elastic constants, and the bulk, shear and Young's moduli", "method": {"name": "small strains, starting from the crystal as relaxed in PBEsol", "program": "our DFT code", "run_in": "PBEsol", "as_run": ["Our DFT code strained the relaxed crystal, in PBEsol."], "in_general": "The cell is strained slightly along each independent direction, its atoms are relaxed, and the elastic constants are read from the stresses, in the ground state's own method and magnetic order. The moduli are Hill's means for a dense polycrystal at 0 K. They say how a perfect crystal gives at first, and nothing of when it yields or breaks. Our DFT code, VASP or ABINIT gives the forces and stresses, and our own scripts fit the constants to them. Outside our DFT code they also relax the atoms, and they correct VASP's stress for its cutoff."}, "notes": ["Our DFT code strained the relaxed crystal, in PBEsol."], "caution": "Some of these results are doubtful; see the notes after them.", "values": {"bulk_modulus_in_GPa": 154, "shear_modulus_in_GPa": 84, "Young's_modulus_in_GPa": 213}, "structure": {"cell": {"a": 4.126}, "sites": [["Ca", "1a", 0, 0, 0], ["B", "6f", 0.2015, 0.5, 0.5]], "relaxed_in": "PBEsol", "starting_structure": "a measured one from the Crystallography Open Database"}, "notes_on_the_results": {"notes": ["Elastic constants in GPa (atoms relaxed under strains of about 1%): C₁₁ = 444, C₁₂ = 8.2, C₄₄ = 38.6.", "A polycrystal, by Hill's mean: bulk modulus 154 GPa, shear modulus 84.0 GPa, Young's modulus 213 GPa, Poisson's ratio 0.27. The crystal is so anisotropic that the mean is only a rough guide, since Reuss's and Voigt's bounds put the shear modulus between 57.6 and 110 GPa."]}, "run_times": {"this_calculation": ["Our DFT code, PBEsol relaxation in a fixed cell for the elastic constants, 2 runs (7 atoms, 16×16×16 k-mesh, 5 steps): 8 to 17 s each on 16 vCPUs (AMD EPYC)."]}}